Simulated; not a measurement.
{"formula": "Sr2RhTaO6", "space_group": "Fm-3m", "property": "Bader charges", "method": {"name": "r²SCAN, with Bader's analysis of the density", "program": "our DFT code", "known_error": "In our tests on over 100 crystals, our DFT code's and VASP's mean charges of an element differed by 0.01 e in the median, and by about 0.3 e at most, in perchlorates, where our DFT code's match a calculation with all the electrons."}, "notes": ["A Bader charge is not an oxidation state: in a salt it's usually smaller, and in an alloy it also counts how the atoms share the space.", "Our own script averages the atoms' charges, and gives any maximum of the density on a bond between two like atoms of a non-metal or metalloid to those atoms.", "The values leave out spin–orbit coupling.", "The remaining notes are on the crystal's structure and ground state.", "In our tests on compounds of Rh, Ir, Pd, Pt or Au with oxygen or a halogen, the gap in r²SCAN was typically 30 to 50% narrower than HSE06's, which may itself be too wide."], "values": {"mean_charges_e": {"Sr": 1.65, "Rh": 1.46, "Ta": 2.94, "O": -1.28}, "mean_basin_volumes_Å3": {"Sr": 16.0, "Rh": 11.1, "Ta": 8.7, "O": 12.3}}, "structure": {"cell": {"a": 7.953}, "sites": [["Sr", "8c", 0.25, 0.25, 0.25], ["Rh", "4a", 0, 0, 0], ["Ta", "4b", 0.5, 0.5, 0.5], ["O", "24e", 0.2529, 0, 0]], "relaxed_in": "r²SCAN", "starting_structure": "a calculated one from the Alexandria database"}, "ground_state": {"method": "r²SCAN", "program": "our DFT code", "energy_above_hull_meV_per_atom": 9, "magnetic_order": "none"}, "notes_on_the_results": {"notes": ["The remaining notes are on the crystal's structure and ground state.", "The crystal lies 9 meV per atom above another structure of this formula, one from our own calculations in space group P2_1/c."]}, "run_times": {"this_property": ["Our DFT code, r²SCAN single point with Bader charges (10 atoms, 7×7×7 k-mesh): 10 s on 4 vCPUs (AMD EPYC)."]}}